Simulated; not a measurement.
{"formula": "CoMnB2O5", "space_group": "P-1", "property": "magnetic ground state among collinear orders", "method": {"name": "r²SCAN+U (U = 2.3 eV on Co and 1.7 eV on Mn)", "program": "dft", "known_error": "On oxides and halides with a U in our tests, it told rightly whether a magnet has a net moment or is an antiferromagnet in 158 of 184, missed measured ordered moments by 0.3 μB on average, and gave an order to 10 of 11 that really have none. Its competing phases and elements may have used any of our builds. Put on one zero, their energies agreed within 0.13 meV per atom in nine of ten, but about one magnetic run in fifty ended in another state."}, "notes": ["The moments are spins alone, and a site's is that within a sphere whose radius is about 0.4 of its atom's shortest bond.", "In our tests on oxides, the gap in r²SCAN with a U missed measured ones by 0.5 eV on average, and was about as often too wide as too narrow."], "caution": "Some of these results are doubtful; see the notes after them.", "values": {"magnetic_order": "antiferromagnetic", "kind_of_order_is_decided_in_this_method": true, "net_moment_μB_per_formula_unit": 0.0, "site_moments_μB": {"Co": [2.62, -2.62], "Mn": [4.15, -4.15]}, "list_of_orders": [{"order": "the ground state's order (spins opposed in all of the Co–Co pairs at 3.12 Å, none at 3.19 Å, all at 3.23 Å, none of the Co–Mn pairs at 3.25 Å and all of the Mn–Mn pairs at 4.44 Å)", "energy_meV_per_magnetic_atom": -6.4}, {"order": "spins opposed in none of the Co–Co pairs at 3.12 Å, all at 3.19 Å, all at 3.23 Å, none of the Co–Mn pairs at 3.25 Å and all of the Mn–Mn pairs at 4.44 Å", "energy_meV_per_magnetic_atom": -6.4}, {"order": "spins opposed in none of the Co–Co pairs at 3.12 Å, all at 3.19 Å, all at 3.23 Å, none of the Co–Mn pairs at 3.25 Å and none of the Mn–Mn pairs at 4.44 Å", "energy_meV_per_magnetic_atom": -5.6}, {"order": "Co opposed to Mn (spins opposed in none of the Co–Co pairs at 3.12 Å, none at 3.19 Å, none at 3.23 Å, all of the Co–Mn pairs at 3.25 Å and none of the Mn–Mn pairs at 4.44 Å)", "energy_meV_per_magnetic_atom": -3.4}, {"order": "parallel spins", "energy_meV_per_magnetic_atom": 0}]}, "structure": {"cell": {"a": 3.225, "b": 6.204, "c": 9.374, "alpha": 104.28, "beta": 89.98, "gamma": 91.96}, "sites": [["Co", "2i", 0.2325, 0.3709, 0.0975], ["Mn", "2i", 0.2525, 0.782, 0.6371], ["B", "2i", 0.3192, 0.3195, 0.6534], ["B", "2i", 0.325, 0.8811, 0.1667], ["O", "2i", 0.2065, 0.0909, 0.1772], ["O", "2i", 0.2427, 0.2818, 0.5079], ["O", "2i", 0.2592, 0.6975, 0.0533], ["O", "2i", 0.2743, 0.5213, 0.7504], ["O", "2i", 0.4634, 0.1403, 0.7045]], "relaxed_in": "r²SCAN+U (U = 2.3 eV on Co and 1.7 eV on Mn)", "starting_structure": "a calculated one from the Alexandria database"}, "ground_state": {"method": "r²SCAN+U", "program": "dft", "energy_above_hull_meV_per_atom": 15}, "notes_on_the_results": {"notes": ["By their coarse meshes of k-points, the list's energies can be several meV off.", "Spins are opposed in all of the Co–Co pairs at 3.13 Å and in none at 3.18 Å.", "This is the lowest state found from 34 collinear starts. The list's distances and energies, per Co or Mn atom, are from rougher runs with fewer k-points, on the structure relaxed from parallel spins. With the two compared states relaxed and with the full k-points, this state lies 6.8 meV per Co or Mn atom below parallel spins. The list leaves out further states, from −5.5 up.", "The electrons with a U may settle in several states, and this is the lowest that a search found in this cell."]}}